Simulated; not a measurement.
{"film": "RhSi", "face": "MnP-type RhSi(011)", "precursor": "RhCp(CO)2", "co_reactants": ["SiH2I2"], "abbreviations": {"CpH": "cyclopentadiene, C5H6", "Cp": "cyclopentadienyl, C5H5"}, "about": "A calculated cycle of thermal atomic layer deposition (ALD), in growth on one face of the film itself, so it says nothing of nucleation on another material. Its values are calculated, and use a measurement only where they say so. The precursor and the process may never have been tried, and volatility wasn't calculated. * marks an adsorbed species, (g) a gas and (s) a solid. Formulas show which atoms are joined, and no multiple bonds.", "caveat": "In rev-vdW-DF2's tests of this slab with Cl, CO and an adatom, a finer k-mesh than the energies' moved an energy of adsorption by up to 0.02 eV (1.2%), and more held layers by 0.05 eV (3.8%), where the percentages are of those energies' mean size. The film is taken to be this form of the crystal, though it may grow in another, or be amorphous.", "series": ["Thermal ALD on MnP-type RhSi(011) with SiH2I2, in which the metal's precursor changes", "Thermal ALD on MnP-type RhSi(011) from RhCp(CO)2, in which the co-reactant changes", "Thermal ALD from RhCp(CO)2 and SiH2I2, in which the film or its face changes"], "conditions": "RhCp(CO)2 at 10 Pa for 2 s, then SiH2I2 at 100 Pa for 10 s, each followed by 5 s in vacuum.", "method": {"slab": "The slab was cut from the crystal at rev-vdW-DF2's lattice (a = 5.570, b = 3.107, c = 6.393 Å), and is 7.0 Å thick, with its lowest 50% of atoms held and Si outermost. In rev-vdW-DF2 it had the lowest surface energy of 38 endings of 9 low-index faces that aren't polar, each in its smallest cell, at chemical potentials midway between those of the film's equilibria with its two neighbouring solids.", "dft": "Plane-wave PAW DFT in our DFT code. Each adsorbed fragment and each step was calculated alone on a slab about 11 to 14 Å wide. Learned potentials proposed poses and paths, and rev-vdW-DF2 gave the structures and the adsorbates' harmonic vibrations. r²SCAN+rVV10, optB88-vdW and RPBE are single points on those. optB88-vdW is close kin to rev-vdW-DF2, so their agreement shows little. RPBE has no dispersion, and can leave a molecule unbound on those structures, which acts as a false barrier to its landing, so its kinetics means little for bulky precursors.", "network": "The steps were listed by rule: the loss of each ligand, the scissions of small fragments, chosen transfers of H and of ligands, and the ways to volatile products. A step outside that list may be faster. A metal complex or silane that any of our cycles doses is taken only in the pose in which it lands, even where a step makes it on the face. Some have a form that is lower by 0.2 to about 2 eV, so such a step can be far too slow. A larger ligand breaks down only by the one or two routes that a rough search with the learned potential PET-MAD found easiest, and takes H in one order. That choice matters: for one Ru precursor, adding other cycles' carbon fragments cut the growth 7 to 600 times, and the precursor's own deposition thousands of times.", "rates": "Harmonic transition-state theory, on the adsorbates' own modes less a saddle's lowest, with those under 50 cm⁻¹ raised to that, and ideal gases with their full entropy. There's no tunnelling, and equivalent paths count once. Diffusion and a molecule's landing in its adsorbed state are assumed to have no barrier. An atom joins or leaves a solid, with no barrier, as a bare adatom. On a flat face a lone one usually lies well above the solid, so the last ligand may leave more easily at a real step or island. A metal atom can also do so with one of the face's O, as at a kink, and in a further run with one halogen. Either can give etching, which may or may not be real. Where DFT's layers of a compound film's own elements, or of Al or Zn, gather into islands, atoms also pass straight between those and the solids, which can speed etching as well as growth, though a step's values are a lone adatom's. Other atoms first have to leave theirs.", "simulation": "Our own mean-field rate equations, with 15 sites a nm² and nothing fitted to measurements, ran from the clean face for up to 100 cycles. Residues can go on building up for thousands, so even a growth that isn't marked as still changing may later fall, or stop. By-products never return, one with a metal, Si or B but no C or H leaves no faster than its vapour pressure in that functional allows (where it isn't also a reactant, and the calculated solids and 100 Pa of O2 can make it up; RPBE's is often many powers of ten above the others', and can give false etching), and the face keeps its structure. In a cycle, residues stay on top and block the face, and a solid that their chemical potentials favour is only noted. The precursor was also run by itself, on the steps that all its cycles on this face share, and once more with its metal's carbides, nitrides, oxides and phosphides free to grow and one atomic layer of the film within reach. Any carbon of its own can also become graphite, with no barrier, in a third such run, and in no other. In those three its own O, and its N except on a nitride, are crowded as its other fragments are. No other solid has a surface of its own, so the model can miss the growth of an oxide that ends a real window. The cycles ended sooner only where they repeated exactly, or were very slow to integrate. Any others are marked as still changing if their deposit varied by over 5% plus 0.005 atoms a nm² in the last 30, unless they swing. A swing's mean can depend on the time steps. The metal and each calculated compound of the film's two elements can grow, with no barrier to nucleation or to mixing, though a bare metal atom reaches a compound only through its pure solid, and one atomic layer of the earlier film can react in each cycle, or in the whole of a reactant's run by itself. Many windows rest on that depth. Si or B that nothing takes up stays adsorbed, so its dose limits itself by assumption. Bare foreign adatoms that are under 1e-20 a site name no solid, unless the face also holds islands of them, or bare carbon chains.", "crowding": "A fragment's binding weakens as in DFT's layers of it, or of one with the same two or more atoms other than H, and steeply beyond the densest, which a small cell can make too sharp for a large ligand. Any other, and NH3, is raised by the layer's spreading pressure times its van der Waals footprint, and if it's volatile by at most its binding. Any attraction in DFT's layers is left out, unless single atoms gather into islands. A gas with a calculated vapour pressure counts as volatile above 1e-4 Pa, a sharp switch that can itself start or stop the growth. Only this cycle's own layers lend their curves, so another cycle on this face may crowd the same fragment differently. A molecule that may lie on top of the layer takes almost no room, so one that evaporates slowly can pile up past a layer. A metal complex's saddle is raised as its reactants are, and any other by the mean of its two sides. There are no hydrogen bonds between unlike species, so NH3 and H2O are hindered too much. In 5678 of our rev-vdW-DF2 calculations of a fragment or a saddle in a layer of another, made after this rule was chosen, the mean rise was 0.52 eV, and 0.80 eV by this rule, whose mean error was 0.50 eV (77% of the rises' mean size). 40% of those layers were of O, CO, Cl or F, and 75% on pure metals. A full layer can jam, since a step's products need their whole size in it, which can give a false lack of growth. Growth can be very sensitive to those sizes: making one residue 7% smaller cut one cycle's a hundredfold, and giving fragments that differ only in H their own sizes, in place of one, moved some onsets by over 200 K, in several functionals alike. The model also assumes that H crowds only H, that bare metal atoms crowd only each other, that a co-reactant's own O, N, halogen, Si, B, Al or Zn species crowd only each other (but for O beside a halide or oxide precursor), and that all the rest crowd each other. In DFT's layers those groups do crowd each other. The assumption stands in for a real layer's defects and for reactions on top of it, so the groups' amounts can add up to more than a real face holds. One further run has a single group. Where a layer was calculated in two cells, and its lone fragment binds more strongly in the wider one than in the narrower, that gain is left out, as is any smaller repulsion."}, "checks_against_measurements": ["This model missed our pass mark against published processes (70% of each outcome right, and temperatures within 50 K, better than guessing their median and 75% in order). So did an earlier version, whose cases guided its changes. It ran at its own doses, on flat faces, and is fitted to no case, but wasn't built blind to any. Growth counted, self-limited or not, at any temperature that the paper tried, unless one foreign solid stayed favoured. The figures are rev-vdW-DF2's. Its new cases are too few for a pass. Of 6 processes that grew the metal, it grew it in 3, but all of those are just old cases with one more dose. In 6 that grew an oxide or a nitride, it grew no metal, but nothing else either. For 7 precursors, its temperatures of decomposition were a mean 219 K from the published ones (42% of the absolute temperature; +162 K with its sign), or 120 K (23%; +40 K) if their carbon can become graphite, against 85 K for guessing their median. Many of the published ones are only upper bounds, and one is disputed. On the old cases, which are no test of the changes, it grew the metal in 19 of the 24 that did (RPBE in 4, and rev-vdW-DF2 in 2 if every adsorbate crowds every other), and wrongly in 3 of the 11 that didn't. It was off by 78 K (16%; +58 K) in 18 lowest reported temperatures of growth, against 47 K for guessing, and by 267 K (50%; +255 K) in 8 of decomposition, or 126 K (24%; +37 K) with graphite, against 86 K. Temperatures outside 50 to 650 °C count as those ends, and without graphite 9 of the 15 precursors didn't decompose below 650 °C. Most of the processes that grew the metal burn the ligands of Ru, Rh or Ir, and none confirms the model's growth from a chloride, or of a silicide or an aluminide.", "Against the tabulated enthalpies of 26 whole reactions of 12 precursors (halides, carbonyls and RuO₄), for each molecule of precursor, the mean absolute error was 1.57 eV (47% of the mean size) in rev-vdW-DF2, 1.59 (47%) in r²SCAN+rVV10, 1.94 (57%) in optB88-vdW and 1.76 (52%) in RPBE. Every one was too far uphill in every method, so the methods' spread doesn't show this error. VASP repeated three of them in all but RPBE, and was a further 0.05 to 0.36 eV uphill (2% to 13% of the error). In rev-vdW-DF2, 93 differences between them of over 0.3 eV (5.1 on average) were 15% off, and 95% had the right sign. So rev-vdW-DF2 missed our pass mark (0.5 eV and 15%). For 3 that burn two precursors' ligands, the mean absolute error was 5.53 eV (8.9% of the mean size) in rev-vdW-DF2, 4.46 (7.1%) in r²SCAN+rVV10, 5.67 (9.1%) in optB88-vdW and 4.88 (7.8%) in RPBE. So rev-vdW-DF2 missed our pass mark (the same).", "Against 15 barriers of small molecules on Ru, Rh, Ir and NiAl, derived from measurements (three are those of functionals that match molecular beams, one of them RPBE), the mean absolute error was 0.41 eV (46% of the mean size) in rev-vdW-DF2, 0.50 (55%) in r²SCAN+rVV10, 0.35 (39%) in optB88-vdW and 0.16 (18%) in RPBE. On average rev-vdW-DF2 put the 7 from the gas 0.56 eV (77%) too low, the 5 splittings on the surface 0.29 eV (31%) too low and the 3 recombinations 0.28 eV (22%) too high. In rev-vdW-DF2, 29 differences between them of over 0.2 eV (0.87 on average) were 58% off, and 86% had the right sign. So rev-vdW-DF2 missed our pass mark (0.2 eV and 25%, with differences under 50% off and 85% right in sign). RPBE met it. Trends between faces are barely tested. No measured case had a halogen, a precursor or a large ligand, or was on Mo or a silicide.", "Against 9 binding energies of H, O and small molecules on Ru, Rh and Ir, derived from measurements, the mean absolute error was 0.33 eV (29% of the mean size) in rev-vdW-DF2, 0.49 (43%) in r²SCAN+rVV10, 0.33 (29%) in optB88-vdW and 0.29 (25%) in RPBE. In rev-vdW-DF2, all of them were too strong. RPBE's error is mostly that of NH₃ and two alkanes, which it binds too weakly or not at all. In rev-vdW-DF2, 7 differences between them of over 0.2 eV (0.61 on average) were 25% off, and 100% had the right sign. So rev-vdW-DF2 missed our pass mark (0.2 eV and 25%, with differences under 50% off and 85% right in sign). Trends between faces are barely tested. No measured case had a halogen, a precursor or a large ligand, or was on Mo or a compound."], "this_network": {"fragments": 83, "steps": {"with a saddle": 112, "with no saddle on their lowest proposed path": 6, "with an estimated top": 3, "dropped, since a fragment of theirs falls apart by itself": 2}, "layers": 17}, "how_steps_are_given": "Each functional's list is the reaction energy and the barrier (electronic, in eV), and log10 of the rate constant per second at 200, 300 and 400 °C. All are for the bare face, and count from reactants that lie apart, so crowding changes them. A rate is the constant times each reactant's coverage, and a landing's is for one site at its dose's pressure. The bonds and the prefactor are rev-vdW-DF2's, and the prefactor goes with the electronic barrier at 300 °C. The lists of fastest steps rank only scissions, chosen transfers and desorption, and not additions or most other reverse steps, which may be faster.", "cycle": {"simulation": "rev-vdW-DF2's at 400 °C", "outcome": "self-limited growth", "its last cycle's balance for each Rh atom, to two figures, without traces but with side reactions, which an endless supply of gas can make huge": "RhCp(CO)2(g) + 3.2 SiH2I2(g) → 0.33 Rh3Si4(s) + CpH(g) + 1.1 SiI4(g) + 0.78 SiI2(g) + 2 CO(g) + 2.4 H2(g) + 0.48 HI(g)", "route": "One closed route along that cycle's net flows, for one unit of Rh3Si4. Others run beside it, so its net reaction needn't be the balance.", "net": {"reaction": "3 RhCp(CO)2(g) + 8 SiH2I2(g) → Rh3Si4(s) + 3 CpH(g) + 4 SiI4(g) + 6 CO(g) + 13/2 H2(g)", "electronic energy, and free energy at 200, 300 and 400 °C with each gas at 1 bar, in eV": {"rev-vdW-DF2": [-1.58, -6.26, -7.15, -8.05], "r²SCAN+rVV10": [-1.29, -5.96, -6.86, -7.75], "optB88-vdW": [-1.25, -5.93, -6.82, -7.72], "RPBE": [-0.26, -4.93, -5.83, -6.73]}, "agreement": "The functionals agree on the sign at 300 °C, where they differ by up to 1.32 eV, or 20% of its mean size.", "by_other_methods": {"about": "Enthalpy at 298 K, partly from measurement. The gases and the solid's free atoms are in each method, in Gaussians, with rev-vdW-DF2's vibrations. The atoms condense by their elements' measured enthalpies of sublimation (CRC Handbook, 2000), and a compound forms from its elements in rev-vdW-DF2. It has no spin–orbit coupling, whose lowering of a heavy atom would put deposition further downhill. No rate or simulation uses it. Against the tabulated enthalpies of 12 reductions of gaseous halides and oxides by H₂, the mean absolute error was 0.46 eV (20% of the mean size) in ωB97M-V, 0.55 (23%) in ωB97M(2) and 0.35 (15%) in CCSD(T). So ωB97M-V missed our pass mark (0.5 eV and 15%). On the 26 reactions by which the slabs' methods were checked, the mean absolute error was 0.72 eV (21% of the mean size) in ωB97M-V, 0.85 (25%) in ωB97M(2) and 0.32 (9.4%) in CCSD(T). On the 3 that burn ligands, the mean absolute error was 1.68 eV (2.7% of the mean size) in ωB97M-V, 1.68 (2.7%) in ωB97M(2) and 0.32 (2.1%) in CCSD(T) (on the 1 that gave a value). No scored case had Rh or Ir.", "enthalpy_at_25_°C_eV": {"CCSD(T)": -3.69, "ωB97M-V": -4.44, "ωB97M(2)": -2.45}}}, "doses": [{"dose": "RhCp(CO)2", "sum": "3 RhCp(CO)2(g) + 3 Si* → 3 RhSi(s) + 3/2 CpH(g) + 3/2 cyclo[CCHCHCHCH]* + 6 CO(g)", "steps": [{"step": "RhCp(CO)2(g) → RhCp(CO)2*", "times": "3", "rev-vdW-DF2": [-1.97, 0.0, 3.7, 3.7, 3.7], "r²SCAN+rVV10": [-2.22, 0.0, 3.7, 3.7, 3.7], "optB88-vdW": [-2.02, 0.0, 3.7, 3.7, 3.7], "RPBE": [-0.45, 0.0, 2.6, 2.0, 1.5]}, {"step": "RhCp(CO)2* → RhCp(CO)* + CO*", "times": "3", "rev-vdW-DF2": [-0.68, 0.45, 8.7, 9.5, 10.1], "r²SCAN+rVV10": [-0.69, 0.48, 8.4, 9.3, 9.9], "optB88-vdW": [-0.59, 0.43, 9.0, 9.7, 10.2], "RPBE": [-0.66, 0.48, 8.4, 9.2, 9.8], "bonds_at_the_saddle": "Rh–C 2.80 Å", "log10_prefactor": 13.5}, {"step": "RhCp(CO)* → Rh(Cp)* + CO*", "times": "3", "rev-vdW-DF2": [-0.11, 0.05, 12.2, 12.3, 12.3], "r²SCAN+rVV10": [-0.08, 0.04, 12.3, 12.3, 12.4], "optB88-vdW": [-0.12, 0.03, 12.4, 12.4, 12.5], "RPBE": [-0.27, 0.0, 12.8, 12.7, 12.7], "bonds_at_the_saddle": "Rh–C 2.44 Å", "log10_prefactor": 12.7}, {"step": "Rh(Cp)* → Rh(cyclo[CCHCHCHCH])* + H*", "times": "3", "rev-vdW-DF2": [0.37, 1.66, -4.0, -1.1, 0.9], "r²SCAN+rVV10": [0.38, 1.82, -5.6, -2.5, -0.3], "optB88-vdW": [0.35, 1.7, -4.4, -1.5, 0.6], "RPBE": [0.83, 2.05, -8.1, -4.5, -2.0], "bonds_at_the_saddle": "C–H 1.75 Å", "log10_prefactor": 13.5}, {"step": "Rh(cyclo[CCHCHCHCH])* → Rh* + cyclo[CCHCHCHCH]*", "times": "3", "rev-vdW-DF2": [1.17, 1.65, -3.7, -0.7, 1.4], "r²SCAN+rVV10": [1.27, 1.78, -5.1, -1.9, 0.4], "optB88-vdW": [1.08, 1.58, -3.0, -0.2, 1.9], "RPBE": [1.17, 1.59, -3.1, -0.2, 1.8], "bonds_at_the_saddle": "Rh–C 2.51 Å", "log10_prefactor": 13.8}, {"step": "cyclo[CCHCHCHCH]* + H* → (Cp)*", "times": "3/2", "rev-vdW-DF2": [-0.29, 0.89, 4.0, 5.6, 6.7], "r²SCAN+rVV10": [-0.2, 1.11, 1.7, 3.7, 5.1], "optB88-vdW": [-0.28, 0.99, 3.0, 4.8, 6.0], "RPBE": [-0.39, 1.0, 2.9, 4.7, 5.9], "bonds_at_the_saddle": "C–H 1.78 Å", "log10_prefactor": 13.5}, {"step": "(Cp)* + H* → CpH*", "times": "3/2", "rev-vdW-DF2": [-0.48, 0.59, 6.4, 7.4, 8.1], "r²SCAN+rVV10": [-0.51, 0.64, 6.0, 7.0, 7.8], "optB88-vdW": [-0.42, 0.74, 4.9, 6.1, 7.0], "RPBE": [-0.36, 0.81, 4.1, 5.5, 6.4], "bonds_at_the_saddle": "C–H 1.64 Å", "log10_prefactor": 12.6}, {"step": "CpH* → CpH(g)", "times": "3/2", "rev-vdW-DF2": [1.77, 1.77, 0.4, 3.5, 5.7], "r²SCAN+rVV10": [2.01, 2.01, -2.1, 1.4, 3.9], "optB88-vdW": [1.75, 1.75, 0.6, 3.7, 5.8], "RPBE": [0.64, 0.64, 12.4, 13.1, 13.1], "log10_prefactor": 19.1}, {"step": "CO* → CO(g)", "times": "6", "rev-vdW-DF2": [1.28, 1.28, 3.1, 5.3, 6.8], "r²SCAN+rVV10": [1.32, 1.32, 2.7, 5.0, 6.5], "optB88-vdW": [1.23, 1.23, 3.6, 5.7, 7.2], "RPBE": [0.81, 0.81, 8.1, 9.4, 10.4], "log10_prefactor": 16.6}, {"step": "Rh* → Rh(s)", "times": "3", "reaction_energy_eV": {"rev-vdW-DF2": -0.7, "r²SCAN+rVV10": -0.77, "optB88-vdW": -0.65, "RPBE": -0.54}}, {"step": "3/4 Rh(s) + Si* → 1/4 Rh3Si4(s)", "times": "4", "reaction_energy_eV": {"rev-vdW-DF2": -0.84, "r²SCAN+rVV10": -1.01, "optB88-vdW": -0.78, "RPBE": -0.84}}, {"step": "Rh3Si4(s) → 3 RhSi(s) + Si*", "reaction_energy_eV": {"rev-vdW-DF2": -0.31, "r²SCAN+rVV10": -0.2, "optB88-vdW": -0.33, "RPBE": -0.3}}]}, {"dose": "SiH2I2", "sum": "3 RhSi(s) + 3/2 cyclo[CCHCHCHCH]* + 8 SiH2I2(g) → Rh3Si4(s) + 3/2 CpH(g) + 4 SiI4(g) + 13/2 H2(g) + 3 Si*", "steps": [{"step": "SiH2I2(g) → SiH2I2*", "times": "8", "rev-vdW-DF2": [-0.77, 0.0, 4.7, 4.6, 4.6], "r²SCAN+rVV10": [-0.83, 0.0, 4.7, 4.6, 4.6], "optB88-vdW": [-0.83, 0.0, 4.7, 4.6, 4.6], "RPBE": [0.29, 0.29, -2.6, -1.9, -1.4]}, {"step": "SiH2I2* → SiHI2* + H*", "times": "8", "rev-vdW-DF2": [-1.41, 0.04, 12.0, 12.1, 12.1], "r²SCAN+rVV10": [-1.56, 0.05, 11.9, 12.0, 12.1], "optB88-vdW": [-1.31, 0.07, 11.7, 11.9, 11.9], "RPBE": [-1.32, 0.0, 13.0, 12.9, 12.9], "bonds_at_the_saddle": "Si–H 1.56 Å", "log10_prefactor": 12.5}, {"step": "SiHI2* → SiI2* + H*", "times": "4", "rev-vdW-DF2": [-0.2, 10.2, 10.8, 11.2], "r²SCAN+rVV10": [-0.15, 0.4, 9.5, 10.2, 10.7], "optB88-vdW": [-0.23, 0.36, 9.9, 10.5, 11.0], "RPBE": [-0.15, 10.2, 10.7, 11.2], "bonds_at_the_saddle": "Si–H 2.43 Å", "log10_prefactor": 13.7}, {"step": "SiHI2* → SiHI* + I*", "times": "4", "rev-vdW-DF2": [-0.31, 0.02, 12.4, 12.5, 12.5], "r²SCAN+rVV10": [-0.26, 0.03, 12.3, 12.4, 12.4], "optB88-vdW": [-0.3, 0.01, 12.5, 12.6, 12.6], "RPBE": [-0.16, 0.07, 11.9, 12.1, 12.2], "bonds_at_the_saddle": "Si–I 2.71 Å", "log10_prefactor": 12.7}, {"step": "SiHI* → SiI* + H*", "times": "4", "rev-vdW-DF2": [0.15, 0.3, 10.1, 10.5, 10.9], "r²SCAN+rVV10": [0.16, 0.41, 8.9, 9.5, 10.0], "optB88-vdW": [0.11, 0.3, 10.0, 10.5, 10.8], "RPBE": [-0.13, 0.41, 8.9, 9.5, 10.0], "bonds_at_the_saddle": "Si–H 1.97 Å", "log10_prefactor": 13.1}, {"step": "cyclo[CCHCHCHCH]* + H* → (Cp)*", "times": "3/2", "values": "as above"}, {"step": "(Cp)* + H* → CpH*", "times": "3/2", "values": "as above"}, {"step": "CpH* → CpH(g)", "times": "3/2", "values": "as above"}, {"step": "SiI* → Si* + I*", "times": "4", "rev-vdW-DF2": [-0.35, 0.13, 10.8, 11.1, 11.2], "r²SCAN+rVV10": [-0.31, 0.17, 10.4, 10.7, 11.0], "optB88-vdW": [0.15, 10.7, 10.9, 11.1], "RPBE": [-0.01, 0.21, 10.0, 10.4, 10.7], "bonds_at_the_saddle": "Si–I 2.67 Å", "log10_prefactor": 12.2}, {"step": "SiI2* + 2 I* → SiI4(g)", "times": "4", "note": "No minimum was found for SiI4*, whose pieces stand for it.", "rev-vdW-DF2": [3.36, 3.36, -18.4, -12.3, -8.1], "r²SCAN+rVV10": [3.45, 3.45, -19.3, -13.1, -8.8], "optB88-vdW": [3.3, 3.3, -17.7, -11.8, -7.7], "RPBE": [1.4, 1.4, 2.5, 4.9, 6.6], "log10_prefactor": 17.2}, {"step": "3 RhSi(s) + Si* → Rh3Si4(s)", "reaction_energy_eV": {"rev-vdW-DF2": 0.31, "r²SCAN+rVV10": 0.2, "optB88-vdW": 0.33, "RPBE": 0.3}}, {"step": "2 H* → H2*", "times": "13/2", "note": "Its top is the highest of several saddles.", "rev-vdW-DF2": [0.52, 0.73, 6.4, 7.7, 8.5], "r²SCAN+rVV10": [0.69, 0.84, 5.3, 6.7, 7.7], "optB88-vdW": [0.55, 0.88, 4.9, 6.4, 7.5], "RPBE": [0.46, 0.84, 5.3, 6.7, 7.7], "bonds_at_the_saddle": "H–H 1.30 Å", "log10_prefactor": 14.1}, {"step": "H2* → H2(g)", "times": "13/2", "rev-vdW-DF2": [0.05, 0.05, 11.7, 11.7, 11.6], "r²SCAN+rVV10": [0.05, 0.05, 11.7, 11.7, 11.6], "optB88-vdW": [0.07, 0.07, 11.6, 11.5, 11.5], "RPBE": [-0.01, 0.0, 12.4, 12.3, 12.1], "log10_prefactor": 12.2}]}]}, "competing_reactions": {"fastest_steps_of_each_reactant_and_ligand": {"RhCp(CO)2*": [{"step": "RhCp(CO)2* → RhCp(CO)* + CO*", "values": "as above"}, {"step": "RhCp(CO)2* → Rh(CO)2* + (Cp)*", "rev-vdW-DF2": [-0.95, 8.8, 9.3, 9.7], "r²SCAN+rVV10": [-0.96, 0.35, 8.7, 9.3, 9.7], "optB88-vdW": [-0.94, 0.35, 8.7, 9.3, 9.7], "RPBE": [-0.89, 0.56, 6.4, 7.4, 8.1], "bonds_at_the_saddle": "Rh–C 2.15 Å", "log10_prefactor": 12.3}, {"step": "RhCp(CO)2* + H* → Rh(CO)2* + CpH*", "note": "Its top isn't a converged saddle, but is held where a learned potential's was.", "rev-vdW-DF2": [-1.43, 2.3, 4.1, 5.3], "r²SCAN+rVV10": [-1.47, 1.06, 1.6, 3.4, 4.8], "optB88-vdW": [-1.36, 1.13, 0.7, 2.8, 4.2], "RPBE": [-1.25, 1.33, -1.3, 1.1, 2.8], "log10_prefactor": 12.7}, {"step": "RhCp(CO)2* → RhCp(CO)2(g)", "rev-vdW-DF2": [1.97, 1.97, -2.0, 1.5, 3.9], "r²SCAN+rVV10": [2.22, 2.22, -4.7, -0.7, 2.1], "optB88-vdW": [2.02, 2.02, -2.5, 1.1, 3.6], "RPBE": [0.45, 0.45, 13.0, 13.1, 13.1], "log10_prefactor": 18.8}], "SiH2I2*": [{"step": "SiH2I2* → SiHI2* + H*", "values": "as above"}, {"step": "SiH2I2* → SiH2I2(g)", "rev-vdW-DF2": [0.77, 0.77, 9.0, 10.3, 11.2], "r²SCAN+rVV10": [0.83, 0.83, 8.4, 9.8, 10.8], "optB88-vdW": [0.83, 0.83, 8.4, 9.8, 10.8], "RPBE": [-0.29, 0.0, 13.0, 13.1, 13.1], "log10_prefactor": 17.1}, {"step": "SiH2I2* → SiH2I* + I*", "rev-vdW-DF2": [-1.65, 0.47, 7.8, 8.7, 9.3], "r²SCAN+rVV10": [-1.75, 0.56, 6.8, 7.9, 8.6], "optB88-vdW": [-1.5, 0.48, 7.6, 8.6, 9.2], "RPBE": [-1.39, 0.63, 6.1, 7.3, 8.1], "bonds_at_the_saddle": "Si–I 2.59 Å", "log10_prefactor": 12.8}], "(Cp)*": [{"step": "(Cp)* → cyclo[CCHCHCHCH]* + H*", "rev-vdW-DF2": [0.29, 1.19, 1.5, 3.4, 4.8], "r²SCAN+rVV10": [0.2, 1.31, 0.2, 2.4, 3.9], "optB88-vdW": [0.28, 1.27, 0.6, 2.8, 4.3], "RPBE": [0.39, 1.39, -0.6, 1.7, 3.4], "bonds_at_the_saddle": "C–H 1.78 Å", "log10_prefactor": 13.9}, {"step": "(Cp)* → CHCHCHCHCH*", "rev-vdW-DF2": [0.46, 1.84, -6.0, -2.7, -0.4], "r²SCAN+rVV10": [0.33, 1.9, -6.7, -3.3, -0.9], "optB88-vdW": [0.52, 1.81, -5.7, -2.5, -0.2], "RPBE": [0.79, 1.83, -5.9, -2.6, -0.4], "bonds_at_the_saddle": "C–C 2.73 Å", "log10_prefactor": 13.4}], "CO*": [{"step": "CO* → CO(g)", "values": "as above"}, {"step": "CO* → C* + O*", "rev-vdW-DF2": [1.58, 2.48, -13.8, -9.2, -6.0], "r²SCAN+rVV10": [1.52, 2.57, -14.7, -10.0, -6.7], "optB88-vdW": [1.5, 2.41, -13.0, -8.6, -5.5], "RPBE": [1.65, 2.48, -13.8, -9.2, -6.0], "bonds_at_the_saddle": "C–O 2.26 Å", "log10_prefactor": 12.6}]}, "the_precursor_alone": {"about": "One dose and purge of the precursor on the clean face at 400 °C, in rev-vdW-DF2's simulation.", "gases_given_off_less_taken_up_per_nm2": {"CO(g)": 14, "RhCp(CO)2(g)": -7.1, "CpH(g)": 2.8, "H2(g)": 0.78, "C2H2(g)": 0.0075}, "left_on_each_nm2": {"cyclo[CCHCHCHCH]*": 4.0}, "one_of_its_routes": "RhSi(s) + RhCp(CO)2(g) → Rh2Si(s) + 1/2 CpH(g) + 1/2 cyclo[CCHCHCHCH]* + 2 CO(g)", "steps": [{"step": "RhCp(CO)2(g) → RhCp(CO)2*", "values": "as above"}, {"step": "RhCp(CO)2* → RhCp(CO)* + CO*", "values": "as above"}, {"step": "RhCp(CO)* → Rh(Cp)* + CO*", "values": "as above"}, {"step": "Rh(Cp)* → Rh(cyclo[CCHCHCHCH])* + H*", "values": "as above"}, {"step": "Rh(cyclo[CCHCHCHCH])* → Rh* + cyclo[CCHCHCHCH]*", "values": "as above"}, {"step": "cyclo[CCHCHCHCH]* + H* → (Cp)*", "times": "1/2", "values": "as above"}, {"step": "(Cp)* + H* → CpH*", "times": "1/2", "values": "as above"}, {"step": "CpH* → CpH(g)", "times": "1/2", "values": "as above"}, {"step": "CO* → CO(g)", "times": "2", "values": "as above"}, {"step": "Rh* → Rh(s)", "values": "as above"}, {"step": "2 RhSi(s) → Rh2Si(s) + Si*", "times": "1/2", "reaction_energy_eV": {"rev-vdW-DF2": 0.71, "r²SCAN+rVV10": 0.86, "optB88-vdW": 0.68, "RPBE": 0.69}}, {"step": "3/4 Rh(s) + Si* → 1/4 Rh3Si4(s)", "times": "4/3", "values": "as above"}, {"step": "2/5 Rh3Si4(s) → 3/5 Rh2Si(s) + Si*", "times": "5/6", "reaction_energy_eV": {"rev-vdW-DF2": 0.3, "r²SCAN+rVV10": 0.43, "optB88-vdW": 0.28, "RPBE": 0.3}}]}, "by_thermodynamics": {"about": "Each reactant's most favourable overall reaction by itself or with the film, whatever its rate, among the calculated solids and this network's gases, by rev-vdW-DF2's free energy at 300 °C.", "RhCp(CO)2": {"reaction": "4 RhSi(s) + RhCp(CO)2(g) → Rh5Si3(s) + SiO2(s) + 23/4 C(s) + 5/4 CH4(g)", "electronic energy, and free energy at 200, 300 and 400 °C with each gas at 1 bar, in eV": {"rev-vdW-DF2": [-7.81, -7.38, -7.29, -7.2], "r²SCAN+rVV10": [-8.4, -7.97, -7.89, -7.79], "optB88-vdW": [-8.09, -7.65, -7.57, -7.48], "RPBE": [-5.85, -5.41, -5.33, -5.24]}, "agreement": "The functionals agree on the sign at 300 °C, where they differ by up to 2.56 eV, or 36% of its mean size."}, "SiH2I2": {"reaction": "3/2 RhSi(s) + SiH2I2(g) → 1/2 Rh3Si4(s) + 1/2 SiI4(g) + H2(g)", "electronic energy, and free energy at 200, 300 and 400 °C with each gas at 1 bar, in eV": {"rev-vdW-DF2": [-0.13, -0.3, -0.33, -0.36], "r²SCAN+rVV10": [-0.1, -0.28, -0.31], "optB88-vdW": [-0.08, -0.25, -0.28, -0.31], "RPBE": [0.03, -0.14, -0.17, -0.2]}}}, "decomposition_in_the_gas": {"method": "Single points in Gaussian bases in our DFT code, on PBE0-D3(BJ) structures, for the single steps that a search with the learned potential OrbMol-v2 found likeliest. Saddles have transition-state theory's rates, and bonds that break without one a ceiling, from rejoining at every collision. The rates are for 10 Pa of the vapour in 100 Pa of N2, and are forward ones alone, so less is lost where the products rejoin. Surfaces, chains and routes of several steps aren't counted, and can be far faster. Against 5 measured rates of silanes' and aluminium alkyls' eliminations at high pressure, the rates were off by a mean factor of 18.1 in ωB97M-V, 19.8 in PBE0-D3(BJ) and 86.0 in r²SCAN-D4. As free-energy barriers, in ωB97M-V, 8 differences between them of over 0.2 eV (0.68 on average) were 29% off, and 100% had the right sign. So ωB97M-V missed our pass mark (tenfold, with differences under 50% off and 85% right in sign). No transition metal's rate was checked, nor the slowing at low pressure. These rates aren't in the simulation.", "RhCp(CO)2": {"fastest_at_400_°C": "RhCp(CO)2 → RhCp(CO) + CO", "log10 of a ceiling on the calculated channels' forward rate per second at 200, 300 and 400 °C": {"ωB97M-V": [-5.1, -1.1, 1.8], "PBE0-D3(BJ)": [-8.3, -3.7, -0.5], "r²SCAN-D4": [-9.8, -5.0, -1.6], "ωB97M(2)": [-7.9, -3.4, -0.2], "CCSD(T)": [-7.0, -2.6, 0.5]}}, "SiH2I2": {"fastest_at_400_°C": "SiH2I2 → SiHI + HI", "log10 of the calculated channels' forward rate per second at 200, 300 and 400 °C": {"ωB97M-V": [-13.2, -8.7, -5.7], "PBE0-D3(BJ)": [-14.2, -9.5, -6.2], "r²SCAN-D4": [-14.1, -9.3, -6.1], "ωB97M(2)": [-13.8, -9.3, -6.1], "CCSD(T)": [-13.5, -9.0, -5.8]}}}}, "simulated_growth": {"about": "Simulated every 25 °C. Growth is the metal's atoms a nm² in the last cycle, and counts from 0.15. It's unlimited, as in chemical vapour deposition, if it's over 30 or if a dose of the precursor by itself still deposits over a quarter as much after 200 to 1,900 s of it, on the shared steps, which lack any traps or routes that this cycle's add. That deposit may then still be changing, by tenfold or more. What one reactant deposits otherwise is named at about that share, and etching is a net loss of the metal. Such rates assume an endless supply of gas. Self-limited growth needn't be saturated, since the cycle may clear the residues that stop a reactant by itself. A window is where growth is self-limited, the metal's share of the deposit is within 9 at.% of the film's, the precursor doesn't go on depositing with its residues, and no foreign solid is named. One is named only if it's favoured at the end of every dose (in unlimited growth, of the precursor's), among the elements and the incomplete set of compounds, nearly all binary, that were calculated. The face also has to hold over one atom a nm² of each of its foreign elements, even if only in whole ligands, so a solid may be favoured within a window too. Of several, the one that gains most for each of its atoms is named, though another may be more stable. All four functionals put every checked deposition from a halide, a carbonyl or RuO4 too far uphill, by about half of its enthalpy's mean size, so a lack of growth, or etching, may be false even where they agree.", "doubt": "At 375 to 650 °C in rev-vdW-DF2; 600 to 650 °C in r²SCAN+rVV10; 400 to 650 °C in optB88-vdW the deposit's ratio of Si to Rh is over an eighth off 1, so some or all of it is another silicide or the metal, though it counts as RhSi. The precursor's carbon has no sink in the model's main runs, so any that stays shuts the face, and limits the growth by assumption. A lack of deposition by the precursor alone, or a window's upper end, is therefore no sign that it's stable. In the other limit, if its carbon can also become graphite with no barrier, which may be too easy, the precursor alone first goes on depositing at 625 °C in rev-vdW-DF2. Only bare C atoms and chains become graphite, so any other fragments can jam the face, and delay that by over 100 K. In rev-vdW-DF2 at 400 °C more of the metal goes into Rh3Si4 than into RhSi. It counts as the film because the whole deposit is within 9 at.% of its composition.", "rev-vdW-DF2": {"outcomes": {"50 to 225 °C": "no growth of RhSi", "250 to 275 °C": "self-limited growth, with solid SiC favoured", "300 to 350 °C": "self-limited growth, with solid C favoured", "375 to 650 °C": "self-limited growth"}, "°C": [100, 150, 200, 250, 300, 350, 400], "Rh in a cycle": [0, 0, 0, 0.17, 2.1, 4.9, 8.9], "Si in a cycle": [0, 0, 0, 0.22, 2.8, 6.6, 12], "Rh from the precursor alone, with no sink for its carbon": [0, 0.017, 0, 0.029, 0, 0, 0], "Rh from the precursor alone, if its residues can form solids, and its carbon graphite, with no barrier": [0, 0.017, 0, 0.029, 0, 0, 0], "still_changing_in_the_last_cycle": "125 °C", "C left in broken ligands by its first dose": [11, 8.8, 0.46, 0.74, 6.2, 16, 22], "at_225_°C_where_the_cycles_give_no_growth": {"left_on_each_nm2": {"Si*": 12, "Rh(Cp)*": 2.1, "Rh(cyclo[CCHCHCHCH])*": 1.1, "cyclo[CH(SiI)CHCHCHCH]*": 0.12}, "most_limiting_step": "None was confirmed. Making Rh(cyclo[CCHCHCHCH])* → Rh* + cyclo[CCHCHCHCH]* ten times faster both ways raises the growth a few cycles later from 0.031 to 0.069, the most of 20 tried that pile up no residue, but that gain fades. Over the last 20 of 200 more cycles the mean growth is 0.045 with that haste, and 0.031 without. No other step was followed so long."}}, "r²SCAN+rVV10": {"outcomes": {"50 to 275 °C": "no growth of RhSi", "300 to 325 °C": "self-limited growth, with solid SiC favoured", "350 to 575 °C": "self-limited growth, with solid C favoured", "600 to 650 °C": "self-limited growth"}, "°C": [100, 150, 200, 250, 300, 350, 400], "Rh in a cycle": [0, 0, 0, 0.0056, 0.18, 1.5, 3.3], "Si in a cycle": [0, 0, 0, 0.0074, 0.24, 2.0, 4.5], "Rh from the precursor alone, with no sink for its carbon": [0, 0, 0, 0, 0.028, 0, 0], "Rh from the precursor alone, if its residues can form solids, and its carbon graphite, with no barrier": [0, 0, 0, 0, 0.028, 0, 0], "C left in broken ligands by its first dose": [4.9, 7.7, 6.3, 0.63, 0.64, 5.0, 16], "at_275_°C_where_the_cycles_give_no_growth": {"left_on_each_nm2": {"Si*": 14, "Rh(Cp)*": 2.4, "Rh(cyclo[CCHCHCHCH])*": 0.6, "cyclo[CCHCHCHCH]*": 0.18}, "most_limiting_step": "Rh(Cp)* → Rh(cyclo[CCHCHCHCH])* + H*, in the dose and purge of SiH2I2. Its barrier on the bare face is 1.82 eV. Made ten times faster both ways, it raises the growth a few cycles later from 0.038 to 0.11, the most of 18 tried that pile up no residue. Over the last 20 of 200 more cycles the mean growth is 0.13 with that haste, and 0.038 without."}}, "optB88-vdW": {"outcomes": {"50 to 225 °C": "no growth of RhSi", "250 °C": "no growth of RhSi, with solid SiC favoured", "275 to 300 °C": "self-limited growth, with solid SiC favoured", "325 to 375 °C": "self-limited growth, with solid C favoured", "400 to 650 °C": "self-limited growth"}, "°C": [100, 150, 200, 250, 300, 350, 400], "Rh in a cycle": [0, 0, 0, 0.12, 1.7, 4.3, 8.1], "Si in a cycle": [0.0064, 0, 0, 0.15, 2.3, 5.7, 11], "Rh from the precursor alone, with no sink for its carbon": [0, 0, 0, 0.027, 0, 0, 0], "Rh from the precursor alone, if its residues can form solids, and its carbon graphite, with no barrier": [0, 0, 0, 0.027, 0, 0, 0], "C left in broken ligands by its first dose": [8.2, 1.4, 1.0, 1.0, 4.1, 14, 22], "at_250_°C_where_the_cycles_give_no_growth": {"left_on_each_nm2": {"Si*": 13, "Rh(Cp)*": 2.9, "SiI*": 0.22, "Rh(cyclo[CCHCHCHCH])*": 0.14}, "most_limiting_step": "Rh(Cp)* → Rh(cyclo[CCHCHCHCH])* + H*, in the dose and purge of SiH2I2. Its barrier on the bare face is 1.70 eV. Made ten times faster both ways, it raises the growth a few cycles later from 0.12 to 0.73, the most of 18 tried that pile up no residue. Over the last 20 of 200 more cycles the mean growth is 0.74 with that haste, and 0.12 without."}}, "RPBE": {"outcomes": {"50 to 225 °C": "no growth of RhSi", "250 °C": "no growth of RhSi, with solid SiC favoured", "275 to 450 °C": "no growth of RhSi, with solid C favoured", "475 to 500 °C": "self-limited growth, with solid C favoured", "525 to 650 °C": "self-limited growth"}, "°C": [100, 150, 200, 250, 300, 350, 400], "Rh in a cycle": [0, 0, 0, 0, 0, 0.018, 0.026], "Si in a cycle": [0, 0, 0, 0, 0, 0.019, 0.028], "Rh from the precursor alone, with no sink for its carbon": [0, 0, 0, 0, 0, 0.0065, 0.018], "Rh from the precursor alone, if its residues can form solids, and its carbon graphite, with no barrier": [0, 0, 0, 0, 0, 0.0065, 0.018], "C left in broken ligands by its first dose": [0, 0, 0.0094, 0.018, 0.024, 0.038, 0.16], "at_400_°C_where_the_cycles_give_no_growth": {"left_on_each_nm2": {"Si*": 2.6, "CHCHCH*": 1.9, "Rh(Cp)*": 0.099, "cyclo[CCHCHCHCH]*": 0.071}, "most_limiting_step": "The face is still slowly filling with C, of which the doses remove less than they bring."}}, "rev-vdW-DF2, if every adsorbate crowds every other": {"50 to 200 °C": "no growth of RhSi", "225 to 275 °C": "no growth of RhSi, with solid C favoured", "300 °C": "self-limited growth, with solid C favoured", "325 to 375 °C": "self-limited growth", "400 to 575 °C": "no growth of RhSi, with solid C favoured", "600 to 650 °C": "self-limited growth"}, "rev-vdW-DF2, if a metal atom can join or leave the film with one halogen, as at a kink": {"50 to 225 °C": "no growth of RhSi", "250 to 275 °C": "self-limited growth, with solid SiC favoured", "300 to 350 °C": "self-limited growth, with solid C favoured", "375 to 650 °C": "self-limited growth"}}, "one_simulated_cycle": {"about": "Cycle 19 of rev-vdW-DF2's simulation at 400 °C, on each nm². Only the largest amounts are given.", "doses": [{"dose": "RhCp(CO)2", "gases_given_off_less_taken_up": {"CO(g)": 18, "RhCp(CO)2(g)": -8.9, "CpH(g)": 2.8, "H2(g)": 0.75}, "left_after_its_purge": {"cyclo[CCHCHCHCH]*": 4.4, "Si*": 4.2, "cyclo[CH(Si)CHCHCHCH]*": 1.8, "CHCHCH*": 0.071}, "change_in_solids": {"RhSi(s)": 14, "Rh3Si4(s)": -1.8}}, {"dose": "SiH2I2", "gases_given_off_less_taken_up": {"SiH2I2(g)": -28, "H2(g)": 21, "SiI4(g)": 9.6, "SiI2(g)": 6.9, "CpH(g)": 6.1, "HI(g)": 4.2, "I2(g)": 0.17}, "left_after_its_purge": {"Si*": 13, "CHCHCH*": 0.069}, "change_in_solids": {"RhSi(s)": -14, "Rh3Si4(s)": 4.8}}]}, "simulated_window_up_to_400_°C": {"rev-vdW-DF2": "375 to 400 °C", "r²SCAN+rVV10": "none", "optB88-vdW": "400 °C", "RPBE": "none", "agreement": "The functionals disagree on whether there is one.", "rev-vdW-DF2, if every adsorbate crowds every other": "325 to 375 °C", "rev-vdW-DF2, if a metal atom can join or leave the film with one halogen, as at a kink": "375 to 400 °C", "what the precursor's own deposition leaves of each window if its carbon can also become graphite with no barrier": {"rev-vdW-DF2": "375 to 400 °C", "optB88-vdW": "400 °C"}, "caveat": "Within rev-vdW-DF2's window, a long dose of the precursor by itself favours solid C. It might go on decomposing on that solid, which the model can't show, so a real window may end far lower.", "solids_within_a_cycle": "At 400 °C rev-vdW-DF2 favours solid C after RhCp(CO)2, by 1.41 eV an atom. The model keeps such atoms on top, for another dose to remove, so a real film may be less pure, or that solid.", "self-limited growth, without the window's other conditions": {"rev-vdW-DF2": "250 to 400 °C", "r²SCAN+rVV10": "300 to 400 °C", "optB88-vdW": "275 to 400 °C", "RPBE": "none"}}}